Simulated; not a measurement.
{"material": "amorphous SiO₂/largely crystalline HfO₂ with an oxide layer of Pr, at 3.6×10¹⁴ cations/cm²", "family": "thinner and thicker dipole layers between amorphous silica and largely crystalline hafnia", "design": {"dopant": "Pr", "codopant": null, "share": 50, "cations": 4}, "added_cations_1e14_per_cm2": {"Pr": 3.63}, "method": "Learned potentials made this structure. NEP89 quenched the two films, and PET-MAD relaxed them, and then, with every mass set to 25 u, melted the middle of the stack at 5000 K, held it at 3200 K for 4.5 ps, cooled it to 1400 K in 9 ps and then to 100 K, and relaxed it. r²SCAN in our DFT code at 500 eV (PAW, Γ point, dipole correction) then relaxed it for up to 12 steps, towards 0.12 eV/Å. Atoms tagged 0 stayed where the potentials put them, and those tagged 2 moved as one body. The undoped stacks' and crystalline oxides' values were calculated beforehand in our DFT code, with the same PAW files. A threshold shift is the vacuum step of a blank, which is the same stack with a layer of HfO₂, less this stack's. The learned potential is poor for open 4f shells, so it melted La in place of Pr, and only the DFT relaxation tells the two apart. There Pr is trivalent, with its 4f electrons held in the core, so their levels are left out of the gap. The blank's layer has as many cations as this one. What HSE06 adds to the blank is taken from a blank with eight. No cell was tested for whether bonds still join the silica to the hafnia.", "check_against_measurements": "At this dose the method failed its check. With La, Al and Y, mean shifts from the blank were 0.165 V off, where predicting no shift gives 0.166, though the three came out in the measured order. From the stack with no layer, which wasn't the check's zero, they were 0.05 V off. The measured values were interpolated or scaled from other doses, and the other elements and quantities are unchecked at this one. No measured shift was compared for Pr.", "limits": "There is no silicon channel, gate metal or fixed charge, and the layer was put at the interface by hand. The potentials have no explicit long-range electrostatics. PET-MAD's energies favour large dipoles more than r²SCAN's do, so it probably exaggerates differences between layers. The slab's free faces can set its gap. The melt's height is fixed by an assumed volume for each oxide, which the added thickness mostly repeats.", "note": "This is one small glass. Its step scatters from glass to glass by 0.6 to 1.2 V, depending on the layer, so only the mean of many is a prediction. A state's shares are as our DFT code divides it among the atoms, and another division would give other shares.", "caution": "Some of these results are doubtful; see the notes after them.", "zero_of_the_shifts": "The blank only adds HfO₂ to HfO₂, which should shift nothing, yet its vacuum step lies 0.21 ± 0.05 V from that of the stack with no layer, for an unknown cause. So the zero of these shifts is unsure by about that much, and those from the blank were mostly more negative than the measured ones.", "threshold_shift_of_all_cells_V": {"mean": -0.309, "standard_error": 0.072, "cells": 127, "mean_from_the_stack_with_no_layer": -0.095}, "r2SCAN": {"vacuum_step_hafnia_less_silica_eV": 1.133, "slab_gap_eV": 3.504, "highest_filled_state_shares": {"O": 0.94, "Si": 0.0, "Hf": 0.04, "Pr": 0.01}, "lowest_empty_state_shares": {"O": 0.7, "Si": 0.29, "Hf": 0.0, "Pr": 0.01}, "threshold_shift_V": -2.055, "largest_force_left_eV_per_angstrom": 0.039, "dopants": {"Pr": {"effective_coordination_number": 4.8, "oxygen_bond_angstrom": 2.384, "share_of_its_oxygens_on_Si": 0.38, "share_of_its_oxygens_on_Hf": 0.62}}, "Si_O_Si_bridges": 44, "oxygens_on_one_Si": 8, "O_O_bonds": 0}, "structure_from_the_learned_potentials": {"cell_angstrom": [10.5, 10.5, 28.0], "elements": "O O Si Si Si O O O Si O O Si O O Si O Si O Si Si O O O O O Si O Si O O O O Si O Si Si O O Si O O O O Si O O O O O O Si O O Si O O O O O O Si O Si O Si Si O O O Si Si O O O O O O O Hf O O Hf O Hf O Hf Hf O Hf O Hf Hf O O Hf O O O Hf O O O O O O Hf O O Hf O O Hf O O Hf O Hf O Hf O Hf Hf Hf O Hf O Hf O O O Hf O O O O O O O O O Hf O O Hf Pr O O Pr Pr O Pr O O O", "tags": "1110001110011001101110100001111000000010001001111010111100111110101110002211112111212211122112112221222112211121111121111221221112121211221111121111111111", "positions_angstrom": [[5.473, 0.809, 10.835], [9.625, 0.9, 10.521], [0.682, 6.003, 11.235], [5.177, 0.056, 6.804], [10.236, 8.836, 7.19], [8.065, 0.122, 8.504], [3.948, 2.396, 12.407], [3.52, 9.757, 9.667], [2.862, 1.337, 13.123], [1.141, 4.42, 7.584], [4.697, 5.555, 5.624], [10.03, 4.275, 13.291], [6.223, 1.883, 14.043], [2.021, 5.082, 5.219], [1.091, 3.98, 6.018], [4.638, 7.722, 12.573], [1.413, 2.78, 15.292], [6.965, 6.523, 6.767], [9.135, 10.122, 9.597], [4.83, 4.78, 9.45], [1.189, 6.067, 9.639], [5.476, 10.496, 8.367], [8.118, 6.834, 9.194], [4.266, 1.364, 6.405], [8.49, 2.088, 6.775], [3.159, 6.142, 5.75], [2.283, 10.496, 5.434], [5.092, 10.043, 9.83], [9.5, 5.687, 13.916], [2.684, 2.012, 14.574], [5.093, 6.09, 10.432], [9.384, 10.019, 6.394], [2.674, 8.983, 5.948], [4.204, 9.258, 6.525], [2.622, 1.268, 6.418], [8.585, 3.684, 6.431], [8.774, 4.814, 7.611], [2.877, 6.382, 7.337], [2.496, 0.493, 9.472], [6.706, 0.15, 6.198], [2.934, 7.616, 5.066], [1.292, 8.655, 6.779], [3.424, 10.308, 13.043], [8.154, 0.487, 6.926], [1.854, 2.555, 5.839], [8.405, 9.1, 10.625], [3.249, 4.66, 9.207], [1.467, 1.537, 12.305], [5.264, 3.498, 10.387], [9.471, 7.399, 6.998], [4.523, 2.152, 10.9], [7.084, 4.106, 5.84], [9.869, 7.0, 11.228], [0.42, 0.483, 11.605], [3.22, 1.833, 10.026], [5.74, 8.688, 10.353], [10.009, 3.853, 5.585], [5.543, 4.683, 7.988], [5.868, 9.63, 13.832], [1.806, 6.379, 12.329], [8.452, 7.463, 10.662], [0.09, 4.545, 11.743], [4.363, 9.065, 13.672], [2.164, 1.002, 7.977], [5.629, 7.384, 11.291], [2.068, 5.464, 8.4], [8.993, 3.056, 13.312], [1.332, 10.413, 10.394], [7.73, 4.721, 15.991], [8.352, 6.4, 7.63], [6.032, 5.204, 6.514], [10.206, 9.215, 8.771], [9.394, 3.277, 21.29], [1.888, 10.138, 20.671], [10.238, 1.7, 19.526], [7.006, 9.127, 16.365], [10.491, 8.484, 18.599], [4.5, 3.55, 15.961], [3.33, 8.538, 21.119], [8.324, 0.456, 14.914], [7.767, 6.866, 17.692], [8.684, 8.714, 17.404], [9.972, 8.622, 22.934], [5.885, 3.682, 19.956], [1.918, 1.543, 22.596], [3.099, 1.502, 20.933], [6.307, 0.29, 15.52], [5.054, 5.71, 20.05], [6.289, 3.515, 15.175], [4.147, 3.32, 21.086], [8.705, 1.359, 21.085], [0.674, 10.431, 18.933], [2.107, 10.178, 17.517], [6.829, 4.694, 21.83], [5.938, 10.352, 19.985], [9.36, 7.954, 15.634], [9.784, 6.972, 21.048], [7.231, 7.685, 22.861], [5.956, 6.558, 21.909], [4.507, 0.462, 16.446], [9.899, 10.113, 20.794], [1.523, 3.494, 20.796], [1.999, 8.59, 22.75], [6.934, 1.899, 20.214], [1.987, 3.214, 16.8], [0.645, 6.864, 22.509], [1.742, 6.754, 20.811], [2.232, 1.818, 19.0], [6.089, 7.368, 18.869], [2.378, 5.023, 18.831], [1.911, 4.969, 22.819], [3.802, 1.981, 17.549], [3.68, 8.538, 15.026], [5.873, 5.122, 13.98], [9.058, 1.598, 16.402], [7.034, 2.009, 16.578], [8.738, 5.182, 21.05], [7.63, 4.474, 19.255], [0.802, 3.364, 18.805], [5.146, 9.165, 18.37], [1.149, 6.813, 18.73], [3.042, 5.114, 21.11], [0.53, 3.326, 22.49], [9.524, 0.108, 17.571], [8.401, 8.481, 21.456], [9.914, 1.361, 22.778], [3.523, 8.844, 17.208], [10.199, 5.064, 19.409], [0.018, 5.992, 17.121], [7.398, 10.275, 21.454], [3.624, 5.206, 17.091], [9.935, 5.152, 22.831], [4.943, 6.648, 17.311], [5.415, 8.33, 20.672], [7.442, 6.832, 20.457], [2.886, 8.138, 19.196], [3.96, 6.705, 22.171], [4.326, 10.462, 21.357], [0.249, 1.724, 15.4], [2.935, 5.548, 15.202], [8.796, 5.058, 17.689], [4.654, 1.269, 19.214], [4.684, 3.705, 18.316], [0.706, 10.211, 22.384], [3.661, 5.074, 13.267], [7.551, 9.075, 19.195], [10.131, 10.223, 12.723], [0.85, 6.876, 15.064], [8.071, 0.994, 12.777], [2.284, 7.148, 17.043], [7.515, 6.809, 14.828], [7.201, 7.083, 11.698], [9.742, 3.254, 17.431], [0.918, 3.986, 14.259]]}, "structure_after_r2SCAN": {"cell_angstrom": [10.5, 10.5, 28.0], "elements": "O O Si Si Si O O O Si O O Si O O Si O Si O Si Si O O O O O Si O Si O O O O Si O Si Si O O Si O O O O Si O O O O O O Si O O Si O O O O O O Si O Si O Si Si O O O Si Si O O O O O O O Hf O O Hf O Hf O Hf Hf O Hf O Hf Hf O O Hf O O O Hf O O O O O O Hf O O Hf O O Hf O O Hf O Hf O Hf O Hf Hf Hf O Hf O Hf O O O Hf O O O O O O O O O Hf O O Hf Pr O O Pr Pr O Pr O O O", "tags": "1110001110011001101110100001111000000010001001111010111100111110101110002211112111212211122112112221222112211121111121111221221112121211221111121111111111", "positions_angstrom": [[5.507, 0.707, 10.826], [9.642, 0.913, 10.455], [0.631, 5.999, 11.158], [5.177, 0.056, 6.804], [10.236, 8.836, 7.19], [8.065, 0.122, 8.504], [3.925, 2.377, 12.33], [3.52, 9.679, 9.612], [2.824, 1.29, 12.993], [1.141, 4.42, 7.584], [4.697, 5.555, 5.624], [9.942, 4.189, 13.068], [6.193, 1.743, 13.746], [2.021, 5.082, 5.219], [1.091, 3.98, 6.018], [4.514, 7.662, 12.363], [1.3, 2.681, 15.068], [6.965, 6.523, 6.767], [9.137, 10.119, 9.586], [4.826, 4.704, 9.436], [1.179, 6.116, 9.579], [5.476, 10.496, 8.367], [8.09, 6.848, 9.173], [4.266, 1.364, 6.405], [8.49, 2.088, 6.775], [3.159, 6.142, 5.75], [2.283, 10.496, 5.434], [5.089, 9.961, 9.801], [9.41, 5.59, 13.683], [2.623, 1.908, 14.449], [5.113, 5.986, 10.405], [9.384, 10.019, 6.394], [2.674, 8.983, 5.948], [4.204, 9.258, 6.525], [2.622, 1.268, 6.418], [8.585, 3.684, 6.431], [8.774, 4.814, 7.611], [2.877, 6.382, 7.337], [2.516, 0.438, 9.45], [6.706, 0.15, 6.198], [2.934, 7.616, 5.066], [1.292, 8.655, 6.779], [3.36, 10.266, 12.813], [8.154, 0.487, 6.926], [1.854, 2.555, 5.839], [8.362, 9.12, 10.603], [3.236, 4.629, 9.202], [1.446, 1.57, 12.169], [5.295, 3.398, 10.306], [9.471, 7.399, 6.998], [4.574, 2.067, 10.872], [7.084, 4.106, 5.84], [9.853, 7.034, 11.16], [0.424, 0.469, 11.534], [3.29, 1.75, 9.976], [5.744, 8.568, 10.191], [10.009, 3.853, 5.585], [5.543, 4.683, 7.988], [5.785, 9.515, 13.561], [1.738, 6.35, 12.264], [8.42, 7.478, 10.646], [0.039, 4.517, 11.535], [4.266, 8.992, 13.441], [2.164, 1.002, 7.977], [5.609, 7.316, 11.205], [2.068, 5.464, 8.4], [8.923, 2.955, 13.02], [1.339, 10.371, 10.34], [7.657, 4.578, 15.7], [8.352, 6.4, 7.63], [6.032, 5.204, 6.514], [10.206, 9.215, 8.771], [9.34, 3.152, 20.953], [1.834, 10.013, 20.334], [10.186, 1.589, 19.194], [6.938, 8.918, 16.023], [10.45, 8.365, 18.274], [4.448, 3.443, 15.624], [3.276, 8.413, 20.783], [8.274, 0.288, 14.674], [7.729, 6.735, 17.33], [8.669, 8.595, 17.102], [9.918, 8.496, 22.598], [5.83, 3.553, 19.625], [1.865, 1.418, 22.259], [3.046, 1.376, 20.596], [6.264, 0.125, 15.267], [5.005, 5.59, 19.7], [6.236, 3.391, 14.868], [4.094, 3.195, 20.749], [8.651, 1.234, 20.748], [0.617, 10.328, 18.628], [2.049, 10.094, 17.195], [6.775, 4.569, 21.494], [5.883, 10.228, 19.664], [9.355, 7.894, 15.35], [9.731, 6.846, 20.712], [7.177, 7.559, 22.524], [5.902, 6.433, 21.572], [4.446, 0.323, 16.122], [9.845, 9.988, 20.458], [1.469, 3.368, 20.46], [1.946, 8.464, 22.413], [6.875, 1.771, 19.871], [1.89, 3.125, 16.549], [0.591, 6.739, 22.173], [1.688, 6.628, 20.474], [2.17, 1.691, 18.683], [6.044, 7.252, 18.534], [2.337, 4.923, 18.53], [1.857, 4.844, 22.482], [3.727, 1.841, 17.226], [3.542, 8.441, 14.748], [5.815, 5.012, 13.67], [8.987, 1.477, 16.139], [6.955, 1.869, 16.28], [8.684, 5.056, 20.714], [7.573, 4.342, 18.916], [0.754, 3.255, 18.491], [5.106, 9.056, 18.036], [1.092, 6.687, 18.409], [2.988, 4.989, 20.774], [0.476, 3.201, 22.154], [9.434, -0.003, 17.302], [8.347, 8.356, 21.119], [9.86, 1.236, 22.441], [3.453, 8.747, 16.919], [10.141, 4.945, 19.082], [-0.019, 5.843, 16.801], [7.344, 10.149, 21.117], [3.589, 5.094, 16.812], [9.881, 5.027, 22.494], [4.926, 6.524, 16.953], [5.361, 8.204, 20.336], [7.388, 6.71, 20.112], [2.842, 8.027, 18.866], [3.906, 6.58, 21.834], [4.272, 10.337, 21.021], [0.17, 1.584, 15.117], [2.832, 5.396, 14.963], [8.751, 4.925, 17.378], [4.594, 1.142, 18.869], [4.612, 3.57, 17.986], [0.652, 10.086, 22.047], [3.611, 4.935, 13.055], [7.494, 8.939, 18.862], [10.154, 10.136, 12.596], [0.808, 6.777, 14.779], [8.031, 0.876, 12.566], [2.231, 7.048, 16.736], [7.434, 6.707, 14.68], [7.174, 7.082, 11.671], [9.685, 3.131, 17.107], [0.816, 3.872, 14.026]]}, "notes_on_the_results": {"known_limit": "Where our DFT code holds a lanthanide's 4f shell in the core, it uses pslibrary's PAW files with an added f projector. That projector was set by agreement with VASP, so a repeat in VASP isn't wholly independent. "}, "run_times": ["melt and quench of 2 cells with the learned potential PET-MAD, 64 runs (154 atoms): 2,975 to 7,373 s each on 4 vCPUs (AMD EPYC, Intel Xeon).", "r²SCAN relaxation in our DFT code, 128 runs (154 atoms): 126 to 710 s each on 16 vCPUs (AMD EPYC, Intel Xeon).", "HSE06 single point in our DFT code, 4 runs (154 atoms): 412 to 942 s each on 16 vCPUs (AMD EPYC, Intel Xeon)."]}